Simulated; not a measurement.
{"formula": "Hf3NiIr2Al3", "space_group": "P-62m", "property": "relaxed structure and formation energy", "method": {"name": "r²SCAN", "program": "dft", "known_error": "On alloys and other crystals with few anions or none in our tests, it missed measured formation enthalpies by 0.05 eV per atom and volumes by 1.5% on average. Its competing phases and elements may have used any of our builds. Put on one zero, their energies agreed within 0.13 meV per atom in nine of ten, but about one magnetic run in fifty ended in another state."}, "notes": ["A learned potential took the relaxation's first steps, and DFT finished it. No distortion of lower symmetry was looked for, except any that an order of spins or orbitals brings, so the crystal may be unstable against one.", "The values with spin–orbit coupling rest on a further run, with no atom moved. All the others leave it out.", "The hull is built from a list of measured and predicted phases of these elements, in the same method. Most of those were relaxed by a learned potential and then loosely by DFT, which in a few left the potential's cell as it was.", "In our tests the cohesive energies of 22 transition metals missed by 0.4 eV per atom on average, and a compound carries its elements' errors in proportion.", "The states at the Fermi level are averaged over about 0.1 eV.", "The formation energy is relative to hcp Hf, ferromagnetic fcc Ni, fcc Ir and fcc Al.", "Our list of phases has no other structure of this formula, so none was compared."], "structure": {"cell": {"a": 7.263, "c": 3.236}, "sites": [["Hf", "3f", 0.3957, 0, 0], ["Ni", "1a", 0, 0, 0], ["Ir", "2d", "1/3", "2/3", 0.5], ["Al", "3g", 0.7462, 0, 0.5]], "relaxed_in": "r²SCAN", "before_relaxation": {"source": "a calculated one from the Open Quantum Materials Database", "space_group": "P-62m", "cell": {"a": 7.13, "c": 3.416}, "sites": [["Hf", "3f", 0.4019, 0, 0], ["Ni", "1a", 0, 0, 0], ["Ir", "2d", "1/3", "2/3", 0.5], ["Al", "3g", 0.75, 0, 0.5]]}}, "values": {"formation_energy_eV_per_atom": -0.905, "energy_above_hull_meV_per_atom": 0, "cohesive_energy_eV_per_atom": 6.32, "band_gap_eV": 0.0, "states_at_fermi_level_per_eV_per_atom": 0.31, "unenhanced_sommerfeld_coefficient_mJ_per_K2_per_mol_of_atoms": 0.72, "density_g_per_cm3": 11.9, "volume_Å3_per_atom": 16.43, "magnetic_order": "none", "formation_energy_with_spin_orbit_eV_per_atom": -0.91, "band_gap_with_spin_orbit_eV": 0.0, "states_at_fermi_level_with_spin_orbit_per_eV_per_atom": 0.24, "dimensions_of_bonding": 3, "is_polar": false, "nearest_neighbours_Å": {"Ni–Al": 2.45, "Hf–Ir": 2.75}, "neighbours": {"Hf": "4 Ir at 2.75 Å, 1 Ni at 2.87 Å, 6 Al (4 at 3.00 and 2 at 3.02 Å) and 2 Hf at 3.24 Å", "Ni": "6 Al at 2.45 Å and 3 Hf at 2.87 Å", "Ir": "6 Hf at 2.75 Å, 3 Al at 2.76 Å and 2 Ir at 3.24 Å", "Al": "2 Ni at 2.45 Å (83° apart), 2 Ir at 2.76 Å and 6 Hf (4 at 3.00 and 2 at 3.02 Å)"}, "shortest_distances_of_other_pairs_Å": {"Al–Al": 3.19, "Ni–Ni": 3.24}, "lowest_mixture_of_other_formulas": [{"formula": "HfIrAl", "space_group": "Pnma", "share_of_atoms": 0.5, "formation_energy_eV_per_atom": -1.016, "structure_is_from": "OQMD"}, {"formula": "Hf3Ni2IrAl3", "space_group": "P-62m", "share_of_atoms": 0.5, "formation_energy_eV_per_atom": -0.788, "structure_is_from": "our own calculations"}], "energy_above_that_mixture_meV_per_atom": -3}, "notes_on_the_results": {"notes": ["No lower state came from starting with parallel spins."]}, "run_times": {"relaxation_and_ground_state": ["The learned potential PET-OMat, first guess at the structure, which DFT may not use (9 atoms): 10 s on 4 vCPUs (AMD EPYC).", "r²SCAN single point, 5 runs (9 atoms): from 11 s (275 k-points, light settings) to 22 s (735 k-points) on 4 vCPUs (AMD EPYC), summing to 87 s.", "r²SCAN relaxation (9 atoms, 275 k-points, 7 steps): 28 s on 4 vCPUs (AMD EPYC).", "r²SCAN single point with band energies (9 atoms, 432 k-points, bands at 144 k-points): 14 s on 16 vCPUs (AMD EPYC).", "r²SCAN single point with density of states (9 atoms, 144 k-points, 1,152-point k-mesh for the density of states): 20 s on 4 vCPUs (AMD EPYC).", "r²SCAN+SOC single point with density of states (9 atoms, 144 k-points, 1,152-point k-mesh for the density of states): 23 s on 16 vCPUs (AMD EPYC).", "Together these used 20 vCPU-minutes."]}}